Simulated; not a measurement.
{"formula": "La3Ga5HfO14", "space_group": "P321", "property": "surface energy and band edges", "of": {"face": "(0 1 -1 1)", "terminations": ["GaO2, with La at 0.31 Å beneath it as cut", "La, with O at 0.16 Å beneath it as cut"]}, "method": {"name": "r²SCAN on a slab", "program": "dft"}, "notes": ["The cut breaks 9.5 La–O (2.45 to 2.92 Å) and 6.8 Ga–O (1.80 to 1.86 Å) bonds per nm², for the two new faces together.", "The slab's two sides differ, so its energy and stress are their means, and any pair of numbers is in the order of the terminations.", "The slab is bare and stoichiometric. A learned potential (PET-OMat) chose its cut.", "The values leave out spin–orbit coupling.", "The remaining notes are on the crystal's structure and ground state.", "The gap in r²SCAN is typically 20 to 30% too narrow, by our tests."], "caution": "Some of these results are doubtful; see the notes after them.", "structure": {"cell": {"a": 8.297, "c": 5.16}, "sites": [["La", "3e", 0.4264, 0, 0], ["Ga", "2d", "1/3", "2/3", 0.469], ["Ga", "3f", 0.7536, 0, 0.5], ["Hf", "1a", 0, 0, 0], ["O", "2d", "1/3", "2/3", 0.8185], ["O", "6g", 0.0829, 0.2281, 0.7568], ["O", "6g", 0.1469, 0.6879, 0.3034]], "relaxed_in": "r²SCAN", "starting_structure": "a calculated one from the Materials Project", "slab": {"atoms": 115, "thickness_A": 21.0, "surface_cell": {"a": 8.3, "b": 9.77, "gamma": 115.1}}}, "values": {"mean_surface_energy_J_per_m2": null, "ionisation_energy_eV": null, "electron_affinity_eV": null}, "ground_state": {"method": "r²SCAN", "program": "dft", "energy_above_hull_meV_per_atom": 2, "magnetic_order": "none"}, "notes_on_the_results": {"notes": ["As cut, the slab has an electric field inside, from a polar cut or from charge that passes between its sides, and it wasn't relaxed. Another termination of this face needn't have one. Such a field tilts a slab's levels, and makes its energy depend on its thickness. So its figures are unreliable, and none is given as a value."], "on_the_method": {"known_error": "None applies, since it gives no value."}}, "run_times": {"this_property": ["The learned potential PET-OMat, first guess at the structure, which DFT may not use (23 atoms): 9 s on 4 vCPUs (AMD EPYC).", "The learned potential PET-OMat, screening and relaxations of candidate slabs, 5 runs: from 94 s (at most 128 atoms, 1 face) to 10 min (at most 128 atoms, 12 faces) on 16 vCPUs, summing to 19 min.", "r²SCAN single point, 20 runs: from 18 s (46 atoms, 6 k-points, cell with vacuum) to 20 min (138 atoms, 36 k-points, cell with vacuum) on 16 vCPUs, summing to 87 min.", "r²SCAN single point, 4 runs (23 atoms): from 49 s (54 k-points) to 81 s (72 k-points) on 4 vCPUs (Intel Xeon), summing to 4.1 min.", "r²SCAN relaxation in a fixed cell, 4 runs (cell with vacuum): from 49 s (46 atoms, 8 k-points, 10 steps) to 2.5 min (138 atoms, 4 k-points, 8 steps) on 16 vCPUs, summing to 6.7 min.", "r²SCAN single point with band energies, 2 runs (cell with vacuum): 5.2 min (69 atoms, 12 k-points, bands at 29 k-points) and 10 min (138 atoms, 9 k-points, bands at 14 k-points) on 16 vCPUs (Intel Xeon).", "r²SCAN single point with band energies (23 atoms, 36 k-points, bands at 1 k-point): 26 s on 4 vCPUs (Intel Xeon).", "HSE06 single point with band energies (23 atoms, 36 k-points, bands at 2 k-points): 36 s on 16 vCPUs (AMD EPYC).", "HSE06 single point, 2 runs (cell with vacuum): 2.1 min (46 atoms, 6 k-points) and 3.8 min (92 atoms, 4 k-points) on 16 vCPUs.", "Together these used 36 vCPU-hours.", "These runs were for 6 cuts of its faces together."]}}